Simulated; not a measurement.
{"formula": "LaPO4", "space_group": "P2_1/c", "property": "relaxed structure and ground state", "method": {"name": "HSEsol", "program": "dft", "in_general": "The crystal is relaxed with density functional theory in a plane-wave PAW code, using HSEsol, a hybrid of PBEsol with a quarter of exact exchange at short range, with spin. DFT starts from a learned potential's guess (PET-MAD or PET-OMat) where that lies near the starting structure, and from the starting structure too where the guess goes far. A few collinear magnetic orders are tried wherever a moment survives, and the relaxation keeps the starting symmetry unless such an order lowers it. All this is at 0 K, for perfectly ordered crystals, without zero-point energy, spin–orbit coupling, a Hubbard U or long-range dispersion forces. Here r²SCAN relaxes each crystal first and searches its magnetic orders. HSEsol then relaxes it again on a coarser k-mesh, and its energy is corrected to the usual mesh by the change that r²SCAN shows between the two. In HSE06, where we tested it, that leaves an error of about 2 meV per atom in an insulator, and up to 20 in a metal. Where both functionals give a crystal no moments and a gap of over 0.15 eV, and r²SCAN shows that the coarser mesh displaces its structure, that is corrected in the same way.", "caveats": ["HSEsol keeps HSE06's screening length, which HSE06's authors chose partly by its agreement with 13 solids' measured band gaps, and this crystal may have been among them."]}, "values": {"volume_Å3_per_atom": 12.51, "density_g_per_cm3": 5.17, "formation_energy_eV_per_atom": -3.274, "band_gap_eV": 7.56, "least_direct_gap_eV": 7.69, "magnetic_order": "none"}, "structure": {"cell": {"a": 6.446, "b": 7.036, "c": 8.211, "beta": 126.27}, "sites": [["La", "4e", 0.1824, 0.1595, 0.283], ["P", "4e", 0.307, 0.6635, 0.1952], ["O", "4e", 0.1151, 0.6696, 0.6188], ["O", "4e", 0.1945, 0.5069, 0.2508], ["O", "4e", 0.3299, 0.6069, 0.0261], ["O", "4e", 0.4189, 0.2156, 0.1291]], "relaxed_in": "HSEsol", "starting_structure": "a measured one from the Crystallography Open Database", "before_relaxation": {"space_group": "P2_1/c", "cell": {"a": 6.503, "b": 7.071, "c": 8.28, "beta": 126.59}, "sites": [["La", "4e", 0.1809, 0.1603, 0.2815], ["P", "4e", 0.3074, 0.6639, 0.1953], ["O", "4e", 0.1165, 0.6685, 0.6201], ["O", "4e", 0.1974, 0.5077, 0.2497], ["O", "4e", 0.327, 0.6071, 0.0252], ["O", "4e", 0.4176, 0.2168, 0.1277]]}}, "measured": ["Measured at an unlisted temperature: a = 6.503 Å, b = 7.071 Å, c = 8.280 Å and β = 126.59° (Ni et al., American Mineralogist 80, 21, 1995; COD 9001647). The relaxed volume is 1.8% smaller. In the measured cell, the relaxed fractional coordinates put every atom within 0.03 Å of its measured place."], "notes_on_the_results": {"notes": ["Relaxed LaPO₄: space group P2_1/c, 24 atoms in the primitive cell, 12.51 Å³ per atom, 5.17 g/cm³", "Neighbours: La has 9 O at 2.46 to 2.76 Å [1 more O at 3.18 Å]. P has 4 O (1 at 1.52, 2 at 1.53 and 1 at 1.54 Å). O1 has 1 P at 1.54 Å and 3 La (1 at 2.58, 1 at 2.66 and 1 at 2.76 Å). O2 has 1 P at 1.53 Å and 2 La at 2.46 and 2.52 Å. O3 has 1 P at 1.53 Å and 2 La at 2.48 and 2.58 Å. O4 has 1 P at 1.52 Å and 2 La at 2.46 and 2.52 Å.", "Formation energy: −3.274 eV per atom, from double hcp La (space group P6_3/mmc), black P (space group Cmce; measured enthalpies start from red P or else from white P, which lies higher) and O₂ molecules.", "Magnetism: no moments.", "r²SCAN had relaxed the crystal to 12.86 Å³ per atom.", "Band gap (HSEsol): 7.56 eV, indirect, from the zone-boundary point k = (0.5, 0, 0) to Γ. The least direct gap is 7.69 eV, at Γ. On this structure r²SCAN's gap is 5.58 eV, from the zone-boundary point k = (0.5, 0, 0) to a point near k = (0.32, 0, −0.38), and its least direct gap is 5.61 eV. Here k is in the reciprocal axes of the conventional cell."]}, "run_times": {"this_calculation": ["r²SCAN single point, 3 runs (24 atoms): from 10 s to 12 s (both of those: 126 k-points) on 16 vCPUs (Intel Xeon), summing to 34 s.", "r²SCAN single point (24 atoms, 12 k-points): 6 s on 4 vCPUs (Intel Xeon).", "r²SCAN relaxation (24 atoms, 36 k-points, 6 steps): 25 s on 16 vCPUs (Intel Xeon).", "HSEsol relaxation (24 atoms, 12 k-points, 7 steps): 12 min on 16 vCPUs (Intel Xeon).", "r²SCAN single point with band energies, 2 runs (24 atoms, 36 k-points): 6 s (bands at 28 k-points) and 17 s (bands at 100 k-points) on 16 vCPUs.", "HSEsol single point with band energies (24 atoms, 3×3×3 k-mesh, bands at 2 k-points): 85 s on 16 vCPUs (Intel Xeon).", "Together these used 4.0 vCPU-hours."]}}